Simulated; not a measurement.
{"formula": "CsCu2I3", "space_group": "Cmcm", "property": "an insulator's band gap by Slater's half-occupation idea, a semilocal stand-in for GW", "method": {"name": "the DFT-1/2 method, starting from the crystal as relaxed in r²SCAN+rVV10", "program": "VASP 6.6.1; Quantum ESPRESSO 7.5 for the free atoms' tabulated potentials", "run_in": "PBEsol-1/2", "in_general": "Ferreira, Marques and Teles's method (2008) adds to PBEsol the change in an atom's potential on losing half an electron, cut off to give the widest gap. It is self-consistent, without spin–orbit coupling. Quantum ESPRESSO's atomic code gives that change in the potential, and VASP the levels. Our own scripts trim the change, add it to the PAW data, choose the shells and radii, and find the band edges.", "caveats": ["The compounds of copper(I) that we compared with measurement have much Cu d at the top too. On average the gaps of three halides and an oxide came out 0.9 eV too narrow, and those of six chalcopyrites with S, Se or Te 0.3 eV.", "Its base functional and its rule for d shells were kept here partly because the alternatives overshot measured gaps further, and this crystal may have been among those compared."]}, "notes": ["In plain PBEsol, the valence top's projection on the atoms' orbitals is 62% Cu d and 37% I p. Half an electron was taken from each of Cu 3d and I 5p."], "values": {"band_gap_in_PBEsol-1/2_in_eV": 3.39, "excess_of_the_least_direct_gap_over_the_band_gap_in_PBEsol-1/2_in_eV": 0}, "structure": {"cell": {"a": 10.077, "b": 13.066, "c": 6.178}, "sites": [["Cs", "4c", 0, 0.1625, 0.25], ["Cu", "8e", 0.3709, 0, 0], ["I", "4c", 0, 0.63, 0.25], ["I", "8g", 0.2219, 0.8846, 0.25]], "relaxed_in": "r²SCAN+rVV10", "starting_structure": "a measured one from the Crystallography Open Database"}, "notes_on_the_results": {"notes": ["Band gap in PBEsol-1/2, by VASP, on the structure that r²SCAN+rVV10 gave: 3.39 eV, direct, at Γ.", "The radii were scanned on a coarser k-mesh, where plain PBEsol gives a gap of 1.80 eV. Each shell was scanned with the other kept shells corrected. With Cu 3d's potential cut off at 0.93, 1.09 and 1.27 Å, the gap is 3.33, 3.38 and 3.32 eV, against 2.40 without it, so 1.08 Å was taken, at the peak of a curve through those. With I 5p's potential cut off at 1.76, 2.06 and 2.41 Å, the gap is 3.24, 3.38 and 3.25 eV, against 2.44 without it, so 2.06 Å was taken.", "With the correction, the projection is 59% Cu d and 40% I p at the valence top, and 31% Cu s, 28% I s and 21% I p at the conduction bottom. Only 44% of the bottom projects on the atoms' orbitals, so much of it lies outside their spheres, which those shares don't show. The compounds of copper(I) that we compared with measurement have much Cu d at the top too. On average the gaps of three halides and an oxide came out 0.9 eV too narrow, and those of six chalcopyrites with S, Se or Te 0.3 eV.", "Band gap in r²SCAN+rVV10 itself, by our DFT code in the ground state: 2.35 eV, direct, at Γ."]}, "run_times": {"this_calculation": ["VASP, PBEsol-1/2 ground state and band-edge search, with the coarser runs that choose the correction (12 atoms, 24 k-points): 6.3 min on 16 vCPUs (AMD EPYC)."]}}